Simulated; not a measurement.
{"formula": "Nb9VO25", "space_group": "I-4", "property": "Seebeck coefficient against doping and temperature", "of": {"carriers": "holes"}, "method": {"name": "Boltzmann equation at a constant relaxation time, on r²SCAN's bands with spin–orbit coupling", "program": "The DFT code and BoltzTraP2 26.3.1", "known_error": "In our only tests with gaps over 1 eV in r²SCAN, on three oxides and TiCoSb, whose gaps reach 2.2 eV, it fell short of all 14 measured coefficients, typically by a third. Our checks add no k-points between the lines that a note describes, so a value can occasionally be off by several times what they show, above all where many bands cross near an edge, as in a supercell."}, "notes": ["Each mass is that of one parabolic band with as many holes and the same conductivity or Seebeck coefficient.", "The values without an axis are for grains of all orientations side by side.", "While one sign of carrier conducts, the coefficient depends on how the relaxation time changes with energy, and not on its length. The second set of values has scattering in proportion to the density of states, which in doped crystals missed measurements by more, nearly always falling short, and sometimes had the wrong sign.", "Doping only moves the Fermi level in the static crystal's bands, which is crude at 10²¹ per cm³. Phonon drag and polarons are left out, and whether the crystal can be so doped or so heated isn't calculated.", "The remaining notes are on the crystal's structure and ground state.", "In our tests on thirteen oxides of pentavalent V, the gap in r²SCAN was from 13% narrower than the measured one to 30% wider, and more often wider."], "caution": "Some of these results are doubtful; see the notes after them.", "structure": {"cell": {"a": 15.79, "c": 3.818}, "sites": [["Nb", "2a", 0, 0, 0], ["Nb", "8g", 0.106, 0.2183, 0.0002], ["Nb", "8g", 0.1161, 0.6752, 0.992], ["V", "2c", 0, 0.5, 0.25], ["O", "2b", 0, 0, 0.5], ["O", "8g", 0.012, 0.7204, 0.9924], ["O", "8g", 0.0515, 0.116, 0.0013], ["O", "8g", 0.055, 0.4271, 0.4894], ["O", "8g", 0.112, 0.2513, 0.4979], ["O", "8g", 0.1473, 0.6584, 0.5012], ["O", "8g", 0.1764, 0.783, 0.0076]], "relaxed_in": "r²SCAN", "starting_structure": "a calculated one from the Materials Project"}, "values": {"net_doping_per_cm3": [1e+18, 1e+19, 1e+20, 1e+21], "seebeck_coefficient_microvolt_per_K": {"300 K": [679, 481, 285, 100], "600 K": [749, 550, 352, 160], "900 K": [795, 596, 398, 205]}, "seebeck_coefficient_with_scattering_by_density_of_states_microvolt_per_K": {"300 K": [650, 452, 257, 89], "600 K": [727, 529, 332, 141], "900 K": [771, 572, 374, 181]}, "seebeck_coefficient_by_axis_microvolt_per_K": {"a": {"300 K": [645, 446, 250, 74], "600 K": [727, 528, 331, 147], "900 K": [784, 585, 388, 200]}, "c": {"300 K": [699, 501, 303, 110], "600 K": [757, 559, 361, 164], "900 K": [798, 600, 402, 207]}}, "conductivity_over_relaxation_time_1e18_per_ohm_m_s": {"300 K": [0.0051, 0.051, 0.5, 4.1], "600 K": [0.0037, 0.037, 0.37, 3.2], "900 K": [0.003, 0.03, 0.3, 2.7]}, "conductivity_over_relaxation_time_by_axis_1e18_per_ohm_m_s": {"a": {"300 K": [0.0028, 0.028, 0.26, 1.6], "600 K": [0.0016, 0.016, 0.16, 1.2], "900 K": [0.0012, 0.012, 0.12, 1.0]}, "c": {"300 K": [0.0097, 0.097, 0.97, 9.0], "600 K": [0.008, 0.08, 0.79, 7.3], "900 K": [0.0066, 0.066, 0.66, 6.1]}}, "fermi_level_below_the_valence_band_top_eV": {"300 K": [-0.15, -0.09, -0.03, 0.06], "600 K": [-0.35, -0.23, -0.11, 0.03], "900 K": [-0.57, -0.39, -0.21, -0.02]}, "conductivity_mass_in_electron_masses": {"300 K": [5.5, 5.5, 5.7, 6.9], "600 K": [7.5, 7.5, 7.6, 8.7], "900 K": [9.4, 9.4, 9.5, 10]}, "seebeck_mass_in_electron_masses": {"300 K": [4.2, 4.2, 4.2, 3.6], "600 K": [3.6, 3.6, 3.6, 3.3], "900 K": [3.4, 3.4, 3.4, 3.3]}, "highest_power_factor_over_relaxation_time_1e10_W_per_m_K2_s": {"300 K": 5.4, "600 K": 8.4, "900 K": 11}, "doping_at_that_power_factor_per_cm3": {"300 K": 4e+20, "600 K": 8e+20, "900 K": 1e+21}, "seebeck_coefficient_at_that_power_factor_microvolt_per_K": {"300 K": 174, "600 K": 181, "900 K": 205}, "gap_of_these_bands_eV": 2.54}, "ground_state": {"method": "r²SCAN", "program": "dft", "energy_above_hull_meV_per_atom": 0, "magnetic_order": "none"}, "notes_on_the_results": {"notes": ["The holes are so heavy that they may hop rather than move in bands, which the calculation assumes.", "The bands have a gap of 2.54 eV, against a gap of 2.54 eV without spin–orbit coupling.", "Within 0.3 eV of their top, the valence bands have maxima at the zone-boundary point k = (0.5, 0.5, 0.5) (2 valleys), at the zone-boundary point k = (0.5, 0, 0.5) (one valley, 0.06 eV lower), at a point near k = (0, 0, 0.42) (2 valleys, 0.17 eV lower) and at the zone-boundary point k = (0.5, 0.5, 0.5) (one valley, 0.27 eV lower). Here k is in the reciprocal axes of the conventional cell. Valleys with a barrier of under 15 meV between them count as one. Where two bands cross, the interpolation can make the crossing look like a valley.", "The sums count the calculated bands' states within 1.2 eV of the band edges, with BoltzTraP2's limit on the Fermi function's argument (fd._FD_XMAX) set to 60. For the second set, our script finds the mean squared velocity at each energy in bins of 0.005 meV, on up to eight randomly shifted k-meshes.", "BoltzTraP2 interpolated the bands from 210 k-points that symmetry leaves distinct, and misses further points near the edges by about 2 meV. The crystal's lattice planes lie up to 11.2 Å apart, so each k-point near a band edge was put on a line of 16 across the zone, at right angles to those planes. As a check, the sums were repeated with lines of half as many, with other random shifts. That changes the given tables of Seebeck coefficients and conductivities by 2% or less, with a coefficient's size taken as at least 86 μV/K and at most 500.", "The highest power factor is sought among the dopings of 10¹⁷ to 10²¹ per cm³ that give the coefficient the carriers' own sign, and leave the Fermi level within 0.5 eV of the gap. At 900 K it is still rising at one of those limits."]}, "run_times": {"this_property": ["r²SCAN+SOC single point with band energies, 2 runs (35 atoms, 24 k-points): 43 s (bands at 17 k-points) and 86 s (bands at 54 k-points) on 16 vCPUs (AMD EPYC).", "r²SCAN+SOC single point with band energies, 2 runs (35 atoms, 24 k-points): 2.5 min (bands at 93 k-points) and 6.8 min (bands at 92 k-points) on 16 vCPUs (Intel Xeon).", "BoltzTraP2, band interpolation and Boltzmann transport, 2 runs (35 atoms, 56 bands): 34 s (90 irreducible k-points) and 43 s (210 irreducible k-points) on 4 vCPUs (AMD EPYC).", "BoltzTraP2, band interpolation and search for valleys (35 atoms, 56 bands, 31 irreducible k-points): 4 s on 4 vCPUs (Intel Xeon).", "Together these used 3.1 vCPU-hours."]}}